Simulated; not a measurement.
{"formula": "VMoO2", "space_group": "Pc", "property": "relaxed structure and formation energy", "method": {"name": "r²SCAN+U (U = 1 eV on V and 2.7 eV on Mo)", "program": "our DFT code", "known_error": "On oxides and halides with a U in our tests, it missed measured formation enthalpies by 0.03 eV per atom and volumes by 1% on average. Its competing phases and elements may have used any of our builds. Put on one zero, their energies agreed within 0.13 meV per atom in nine of ten, but about one magnetic run in fifty ended in another state."}, "notes": ["A learned potential took the relaxation's first steps, and DFT finished it. No distortion of lower symmetry was looked for, except any that an order of spins or orbitals brings, so the crystal may be unstable against one.", "The hull is built from a list of measured and predicted phases of these elements, in the same method. Most of those were relaxed by a learned potential and then loosely by DFT, which in a few left the potential's cell as it was.", "The energies of the metals with a U, and of O₂, F₂ and Cl₂, each have a shift that is fitted to measured formation enthalpies.", "A label such as O1 counts that element's sites, in the structure's order.", "The formation energy is relative to V's fitted energy, Mo's fitted energy and O₂'s fitted energy.", "Our list of phases has no other structure of this formula, so none was compared.", "In r²SCAN+U, our DFT code puts Mo₂O₃, of which our lists have no measured sample, 0.2 eV per Mo below a mixture of Mo and MoO₂, with the metal at its fitted energy. VASP, whose U acts on other orbitals, puts it 0.1 eV above. So the energy of a reaction in which trivalent Mo changes its valence is unsure by a few tenths of an eV per Mo, which can bear on the energy above the hull.", "Its gap is called direct or indirect in the zone of the magnetic cell, which is twice as large as the crystal's primitive cell and folds its bands.", "The gap in r²SCAN+U may be too narrow, but a U on Mo or W can also open a gap in a crystal that is really a metal.", "r²SCAN+U can choose the wrong magnetic order, or give one to a crystal that really has none.", "With a U, an order of the d orbitals can distort a crystal far more than it really does."], "caution": "Some of these results are doubtful; see the notes after them.", "values": {"formation_energy_eV_per_atom": -1.731, "energy_above_hull_meV_per_atom": 243, "band_gap_eV": 0.19, "gap_is_direct": false, "least_direct_gap_eV": 0.3, "density_g_per_cm3": 5.89, "volume_Å3_per_atom": 12.6, "magnetic_order": "antiferromagnetic", "kind_of_order_is_decided_in_this_method": true, "net_moment_μB_per_formula_unit": 0.0, "dimensions_of_bonding": 3, "is_polar": true, "nearest_neighbours_Å": {"V–O": 2.0, "Mo–O": 2.12}, "neighbours": {"V": "6 O at 2.00 to 2.09 Å [VO₆ octahedron, angles 81 to 99°]", "Mo": "2 O at 2.12 and 2.13 Å (173° apart) and 6 Mo (2 at 2.90, 2 at 3.05 and 2 at 3.20 Å)", "O1": "3 V (1 at 2.00, 1 at 2.01 and 1 at 2.08 Å) and 1 Mo at 2.13 Å", "O2": "3 V (1 at 2.00, 1 at 2.01 and 1 at 2.09 Å) and 1 Mo at 2.12 Å"}, "shortest_distances_of_other_pairs_Å": {"V–V": 3.03, "V–Mo": 3.55}, "lowest_mixture_of_other_formulas": [{"formula": "V2O3", "space_group": "C2/c", "share_of_atoms": 0.625, "formation_energy_eV_per_atom": -2.517, "structure_is_from": "the Materials Project"}, {"formula": "Mo2O3", "space_group": "R-3c", "share_of_atoms": 0.208, "formation_energy_eV_per_atom": -1.926, "structure_is_by_analogy": true}, {"formula": "Mo", "share_of_atoms": 0.167}], "energy_above_that_mixture_meV_per_atom": 243}, "structure": {"cell": {"a": 6.547, "b": 3.053, "c": 5.258, "beta": 106.36}, "sites": [["V", "2a", 0, 0.2474, 0], ["Mo", "2a", 0.4992, 0.2992, 0.5022], ["O", "2a", 0.162, 0.2367, 0.3845], ["O", "2a", 0.837, 0.2738, 0.6134]], "relaxed_in": "r²SCAN+U (U = 1 eV on V and 2.7 eV on Mo)", "before_relaxation": {"source": "a calculated one from the Alexandria database", "space_group": "R-3m", "cell": {"a": 3.111, "c": 18.928}, "sites": [["V", "3a", 0, 0, 0], ["Mo", "3b", 0, 0, 0.5], ["O", "6c", 0, 0, 0.3873]]}}, "notes_on_the_results": {"notes": ["The crystal's relaxation began in space group R-3m with 4 atoms in the primitive cell, and didn't keep that symmetry.", "Through its 6 O, V shares edges with 6 V. That count leaves out Mo.", "The lowest calculated mixture of competing phases rests on the fitted energy of Mo, with which that metal's compounds are usually off by 0.1 eV for each of its atoms, and seldom by over 0.3. Alloys and other metal-rich compounds of Mo are left out in r²SCAN+U, and one of them might lower the mixture.", "Occupations of the d shells' natural orbitals, out of 1 for each spin, with U = 2.7 eV on Mo and 1 eV on V: V, majority 0.98, 0.97, 0.29, 0.22, 0.15 and minority 0.23, 0.21, 0.10, 0.08, 0.07; Mo, majority 0.97, 0.96, 0.92, 0.90, 0.47 and minority 0.26, 0.16, 0.09, 0.07 × 2.", "The electrons with a U may settle in several states, and this is the lowest that a search found in this cell. The orbitals with a U have less symmetry than the starting structure, and the atoms were free to follow.", "A U works against bonds between atoms of Mo or W, and favours moments in their place: in our tests with r²SCAN, it removed the pairs of MoO₂'s measured structure, and took the real La₂Mo₂O₇ from 9 to 67 meV per atom above the hull. Here such atoms have moments and lie near enough to bond, so those moments, the structure and any gap may be false, and the crystal may seem more stable than it is."]}, "run_times": {"relaxation_and_ground_state": ["The learned potential PET-OMat, first guess at the structure, which DFT may not use (4 atoms): 8 s on 4 vCPUs (Intel Xeon).", "Our DFT code, r²SCAN+U single point, 5 runs (4 atoms, 196 k-points, spin-polarised): 7 to 12 s each on 4 vCPUs, summing to 44 s.", "Our DFT code, r²SCAN+U search for the lowest filling of the orbitals, 2 runs (spin-polarised, light settings): 45 s (4 atoms, 49 k-points) and 46 s (16 atoms, 15 k-points) on 4 vCPUs.", "Our DFT code, r²SCAN+U single point, 9 runs: from 4 s (4 atoms, 578 k-points, light settings) to 12 s (16 atoms, 30 k-points, spin-polarised, light settings) on 4 vCPUs, summing to 72 s.", "Our DFT code, r²SCAN+U single point, 18 runs (spin-polarised): from 9 s (8 atoms, 392 k-points, light settings) to 2.1 min (16 atoms, 1,568 k-points) on 16 vCPUs (AMD EPYC), summing to 11 min.", "Our DFT code, r²SCAN+U relaxation (4 atoms, 722 k-points, spin-polarised, 7 steps): 13 s on 4 vCPUs (Intel Xeon 6975P-C).", "Our DFT code, r²SCAN+U relaxation (4 atoms, 4,624 k-points, spin-polarised, 6 steps): 5 s on one H100 GPU.", "Our DFT code, r²SCAN+U relaxation, 10 runs (spin-polarised): from 16 s (8 atoms, 360 k-points, 7 steps) to 84 s (16 atoms, 192 k-points, 8 steps) on 16 vCPUs (AMD EPYC), summing to 8.0 min.", "Our DFT code, r²SCAN+U single point with band energies, 4 runs (16 atoms, 1,568 k-points, spin-polarised): from 80 s (bands at 49 k-points) to 2.0 min (bands at 181 k-points) on 16 vCPUs (AMD EPYC), summing to 6.4 min.", "Together these used 7.0 vCPU-hours and 5 s of an H100."]}}